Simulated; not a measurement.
{"formula": "Cs3AlTe3", "space_group": "P2_1/c", "property": "surface energy and band edges", "of": {"face": "(1 0 0)", "termination": "Cs, with CsTe at 0.14 Å beneath it as cut"}, "method": {"name": "r²SCAN+rVV10 on a slab, with HSE06 for the band edges that are marked so", "program": "dft", "known_error": "In our tests on ten faces, ionisation energies were on average 0.4 eV off in HSE06 and 0.8 in r²SCAN, and up to 1.1 and 1.7 too low (MgO), and seven faces' affinities 0.3 and 0.4 eV off on average, and up to 0.9 and 1.2; the surface energy is untested."}, "notes": ["The cut breaks 9.4 Cs–Te (3.76 to 4.15 Å) bonds per nm², for the two new faces together.", "The slab is bare and stoichiometric. A learned potential (PET-OMat) chose its cut and starting positions, from which r²SCAN+rVV10 relaxed it, with its middle held. A reconstruction may have been missed.", "The remaining notes are on the crystal's structure and ground state.", "The gap in r²SCAN+rVV10 is typically 20 to 30% too narrow, by our tests.", "With spin–orbit coupling a gap in r²SCAN+rVV10 is usually too narrow, so it needn't be nearer the real one than the gap without."], "caution": "The crystal's structure or ground state is in some doubt; see the notes after the results.", "structure": {"cell": {"a": 9.04, "b": 14.28, "c": 11.875, "beta": 125.96}, "sites": [["Cs", "4e", 0.1239, 0.1232, 0.4896], ["Cs", "4e", 0.1445, 0.0825, 0.8861], ["Cs", "4e", 0.3795, 0.6853, 0.5879], ["Al", "4e", 0.4304, 0.0602, 0.3401], ["Te", "4e", 0.1405, 0.1659, 0.1925], ["Te", "4e", 0.3595, 0.6099, 0.8887], ["Te", "4e", 0.3865, 0.5634, 0.2656]], "relaxed_in": "r²SCAN+rVV10", "starting_structure": "a measured one from the Crystallography Open Database", "slab": {"atoms": 84, "thickness_A": 22.0, "surface_cell": {"a": 11.88, "b": 14.28, "gamma": 90.0}}}, "values": {"surface_energy_J_per_m2": 0.2, "ionisation_energy_eV": 3.76, "electron_affinity_eV": 1.13, "ionisation_energy_hse06_eV": 4.04, "electron_affinity_hse06_eV": 0.98, "gap_at_face_eV": 2.63, "tensile_surface_stress_averaged_over_directions_N_per_m": 0.1, "outer_atoms_move_out_from_slab_middle_A": {"Cs": 0.14}}, "ground_state": {"method": "r²SCAN+rVV10", "program": "dft", "energy_above_hull_meV_per_atom": 0, "magnetic_order": "none"}, "notes_on_the_results": {"notes": ["The values leave out spin–orbit coupling, which takes the crystal's gap from 2.63 to 2.53 eV, and can move both band edges.", "The remaining notes are on the crystal's structure and ground state.", "The ground state's band edges weren't searched for again with spin–orbit coupling, so its gap with that may be too wide."]}, "run_times": {"this_property": ["The learned potential PET-OMat, first guess at the structure, which DFT may not use (28 atoms): 12 s on 4 vCPUs (Intel Xeon).", "The learned potential PET-OMat, screening and relaxations of candidate slabs, 3 runs (at most 128 atoms): from 76 s (1 face) to 7.5 min (15 faces) on 16 vCPUs (AMD EPYC), summing to 11 min.", "r²SCAN+rVV10 relaxation in a fixed cell, 9 runs (4 k-points, cell with vacuum): from 32 s (28 atoms, 5 steps) to 4.4 min (84 atoms, 5 steps) on 16 vCPUs (Intel Xeon), summing to 17 min.", "r²SCAN+rVV10 single point, 15 runs: from 15 s (28 atoms, 18 k-points) to 3.3 min (84 atoms, 6 k-points, cell with vacuum) on 16 vCPUs, summing to 15 min.", "r²SCAN+rVV10 single point with band energies, 6 runs: from 18 s (28 atoms, 8 k-points, bands at 1 k-point) to 6.9 min (84 atoms, 6 k-points, bands at 12 k-points, cell with vacuum) on 16 vCPUs, summing to 20 min.", "HSE06 single point with band energies (28 atoms, 4 k-points, bands at 4 k-points): 1.7 min on 32 vCPUs (Intel Xeon).", "HSE06 single point, 3 runs (cell with vacuum): from 1.7 min (28 atoms, 4 k-points) to 4.2 min (56 atoms, 2 k-points) on 16 vCPUs (Intel Xeon), summing to 9.4 min.", "Together these used 20 vCPU-hours.", "These runs were for 5 cuts of its faces together."]}}